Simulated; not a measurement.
{"formula": "CePaSi2O8", "space_group": "I-4m2", "property": "orbital make-up of the electronic states", "method": {"name": "r²SCAN, with Löwdin's projections of the states", "program": "our DFT code", "known_error": "In our tests on 61 crystals, our DFT code and VASP agreed within 0.05 eV on a centre and 1 point on a share nine times in ten, but another choice of orbitals often changes a share by 10 to 60% of itself, and typically moves a centre by 0.1 eV, or by 0.3 for an early metal's d and 0.7 for a metal's p."}, "notes": ["Our DFT code projects the states on free atoms' orbitals, made orthogonal by Löwdin's method, and our own script averages over energy, so counts and shares are approximate.", "A shell's centre is the mean energy of the middle 80% of its filled states, over all its element's atoms, and its marks are the means around their 10% and 90% points. Its count includes its share of the bonds, so a formally empty shell has one too.", "What a shell has below the lowest energy that is counted, as in the 2s bands of N, O and F, is left out, so its count can be short.", "Energies are from the valence-band top, and states are counted down to −12 eV. A shell may have gaps between its marks, so its centre is a mean and needn't be a level. Weight in a distant band can pull a mark far out, and the centre too.", "In reality the 5f states of Pa are much changed by spin–orbit coupling and by correlation, which are left out, so their figures are only a rough guide.", "The shares of the highest filled and the lowest empty state are means over any states that are degenerate with them. Those within 0.3 eV can differ, since a flatter band nearby can outweigh that state.", "The rest of the states lies in shells that aren't named, such as most elements' outer s, or in no orbital, as between the atoms. Most metals' empty p shells aren't projected on, so their neighbours' counts and shares take in part of that weight.", "The d shells of Ce and Pa are wide enough to take in part of the neighbours' states, so their weight in the filled states can be too high.", "These states are calculated without spin–orbit coupling, which would split Ce 4f.", "The remaining notes are on the crystal's structure and ground state.", "Few compounds of Pa have been made, so a missing competing phase is likelier than usual.", "r²SCAN leaves the 4f electron of trivalent Ce at the Fermi level, which can make an insulator a metal. A partly filled 4f shell has several states in r²SCAN, and a calculation can end in one that is up to 0.1 eV per atom above the lowest.", "Beside the open 4f shell of trivalent Ce, Eu or Yb, the gap in r²SCAN usually opens at the 4f levels, and was 4 to 8 times too narrow in our tests on five oxides.", "r²SCAN can choose the wrong magnetic order, or give one to a crystal that really has none."], "caution": "The crystal's structure or ground state is in some doubt; see the notes after the results.", "values": {"filled_shells": {"Ce 5d": {"electrons_per_atom": 1.2, "centre_eV": -5.98, "lower_mark_eV": -8.2, "upper_mark_eV": -4.3}, "Ce 4f": {"electrons_per_atom": 1.1, "centre_eV": -1.02, "lower_mark_eV": -5.3, "upper_mark_eV": 0.0}, "Pa 6d": {"electrons_per_atom": 1.5, "centre_eV": -6.48, "lower_mark_eV": -8.5, "upper_mark_eV": -4.7}, "Pa 5f": {"electrons_per_atom": 1.4, "centre_eV": -4.59, "lower_mark_eV": -7.2, "upper_mark_eV": -0.5}, "Si 3p": {"electrons_per_atom": 0.8, "centre_eV": -7.0, "lower_mark_eV": -7.8, "upper_mark_eV": -5.4}, "O 2p": {"electrons_per_atom": 4.9, "centre_eV": -5.37, "lower_mark_eV": -7.9, "upper_mark_eV": -3.8}}, "shares_within_0.3_eV_of_the_valence_band_top_percent": {"Ce 4f": 76, "Pa 5f": 22, "O 2p": 1}, "shares_within_0.3_eV_of_the_conduction_band_bottom_percent": {"Pa 5f": 80, "Ce 4f": 12, "O 2p": 5, "the rest": 1}, "shares_of_the_highest_filled_state_percent": {"Ce 4f": 91, "Pa 5f": 7, "O 2p": 1}, "shares_of_the_lowest_empty_state_percent": {"Pa 5f": 88, "Ce 4f": 5, "O 2p": 4, "Ce 5d": 1, "Pa 6d": 1, "the rest": 1}, "other_spins_edge_below_the_valence_band_top_eV": 3.22, "other_spins_edge_above_the_conduction_band_bottom_eV": 0.33, "top_and_bottom_have_opposite_spins": false}, "structure": {"cell": {"a": 7.042, "c": 6.238}, "sites": [["Ce", "2a", 0, 0, 0], ["Pa", "2c", 0, 0.5, 0.25], ["Si", "2b", 0, 0, 0.5], ["Si", "2d", 0, 0.5, 0.75], ["O", "8i", 0.1837, 0, 0.6616], ["O", "8i", 0.3268, 0, 0.0767]], "relaxed_in": "r²SCAN", "starting_structure": "a calculated one from the Alexandria database"}, "ground_state": {"method": "r²SCAN", "program": "our DFT code", "energy_above_hull_meV_per_atom": 35, "magnetic_order": "ferromagnetic", "kind_of_order_is_decided_in_this_method": false}, "notes_on_the_results": {"notes": ["The remaining notes are on the crystal's structure and ground state.", "A distortion to a lower symmetry shifts atoms by up to 0.01 Å, which is averaged out in the structure that is given."]}, "run_times": {"this_property": ["Our DFT code, r²SCAN single point with density of states (24 atoms, 108 k-points, 726-point k-mesh for the density of states, spin-polarised): 11 min on 16 vCPUs (Intel Xeon)."]}}